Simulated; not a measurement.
{"formula": "CoPO3F·3H2O", "space_group": "P-1", "property": "surface energy and band edges", "of": {"face": "(1 0 1)", "termination": "O, with FH at 0.14 Å beneath it as cut"}, "method": {"name": "r²SCAN+U+rVV10 (U = 2.3 eV on Co) on a slab, with HSE06 for the band edges that are marked so", "program": "dft", "known_error": "Magnets with a gap are untested, and on ten faces of other crystals ionisation energies were on average 0.8 eV too low in r²SCAN and 0.4 eV off in HSE06, and up to 1.7 and 1.1 too low. No slab in those tests had a U."}, "notes": ["The slab was started in the crystal's magnetic order, and no other was tried at the face.", "Layers, chains or molecules can stay where the learned potential left them, with forces under the limit, so the outer atoms' moves are unsure.", "The moments are sizes, for each element's outermost atoms, however deep those lie. Each is within a sphere whose radius is about 0.4 of its atom's shortest bond, so a change in that bond at the face changes the value by that alone.", "The cut parts a slightly buckled plane of atoms, and a face that ends in the whole plane can have very different values.", "The cut breaks 6.1 H–O (0.97 to 0.99 Å) and 3.0 Co–O (2.10 Å) bonds per nm², for the two new faces together.", "The slab is bare and stoichiometric. A learned potential (PET-OMat) chose its cut and starting positions, from which r²SCAN+U+rVV10 relaxed it, with its middle held. A reconstruction may have been missed.", "The remaining notes are on the crystal's structure and ground state.", "In our tests on oxides, the gap in r²SCAN with a U missed measured ones by 0.5 eV on average, and was about as often too wide as too narrow.", "r²SCAN+U+rVV10 can choose the wrong magnetic order, or give one to a crystal that really has none."], "caution": "Some of these results are doubtful; see the notes after them.", "structure": {"cell": {"a": 4.742, "b": 5.565, "c": 10.159, "alpha": 96.27, "beta": 99.59, "gamma": 92.11}, "sites": [["Co", "1a", 0, 0, 0], ["Co", "1f", 0.5, 0, 0.5], ["H", "2i", 0.0082, 0.7567, 0.3978], ["H", "2i", 0.0299, 0.1952, 0.3833], ["H", "2i", 0.1425, 0.5378, 0.9018], ["H", "2i", 0.2335, 0.5535, 0.4208], ["H", "2i", 0.2548, 0.1773, 0.2864], ["H", "2i", 0.3623, 0.746, 0.8882], ["P", "2i", 0.4332, 0.173, 0.8068], ["O", "2i", 0.1606, 0.7109, 0.8909], ["O", "2i", 0.1922, 0.7195, 0.4517], ["O", "2i", 0.2212, 0.2335, 0.8992], ["O", "2i", 0.2313, 0.2292, 0.3802], ["O", "2i", 0.2959, 0.121, 0.6592], ["O", "2i", 0.3631, 0.02, 0.1511], ["F", "2i", 0.3756, 0.5859, 0.1836]], "relaxed_in": "r²SCAN+U+rVV10 (U = 2.3 eV on Co)", "starting_structure": "a calculated one from the Materials Project", "slab": {"atoms": 150, "thickness_A": 19.9, "surface_cell": {"a": 5.57, "b": 11.91, "gamma": 94.5}}}, "values": {"surface_energy_J_per_m2": 0.39, "ionisation_energy_eV": 6.24, "electron_affinity_eV": 2.7, "ionisation_energy_hse06_eV": 6.72, "electron_affinity_hse06_eV": 2.06, "gap_at_face_eV": 3.54, "tensile_surface_stress_averaged_over_directions_N_per_m": 0.4, "outer_atoms_move_out_from_slab_middle_A": {"O": -0.09}, "moment_within_spheres_of_topmost_atoms_μB": {"Co": 2.62}, "their_moment_within_spheres_in_the_crystal_μB": {"Co": 2.65}}, "ground_state": {"method": "r²SCAN+U+rVV10", "program": "dft", "energy_above_hull_meV_per_atom": 3, "magnetic_order": "ferrimagnetic"}, "notes_on_the_results": {"notes": ["Relaxing forms new H–O bonds of 0.96 Å in place of severed ones.", "It moves H atoms by up to 2.4 Å, so the values are of a face that has rearranged, and may no longer end as it was cut.", "In HSE06 the crystal and the slab may have their open shells in different states, so its band edges are less sure.", "In the slab's middle, the orbitals that have a U started from the crystal's own filling. Near its faces they went on from a thinner slab's, which had started from that too. The free atoms were slightly shaken. Some or all of the outer Co ions ended in another filling than the crystal's. The outer ions' other fillings weren't searched, and one may lie lower.", "Another cut of this face gives 0.39 J/m².", "The remaining notes are on the crystal's structure and ground state.", "Its opposed Co moments are equal, as in an antiferromagnet, and it counts as ferrimagnetic only because no symmetry relates their sites."]}, "run_times": {"this_property": ["The learned potential PET-OMat, first guess at the structure, which DFT may not use (30 atoms): 17 s on 4 vCPUs (AMD EPYC).", "The learned potential PET-OMat, screening and relaxations of candidate slabs, 4 runs: from 3.2 min (at most 96 atoms, 1 face) to 7.6 min (at most 96 atoms, 12 faces) on 16 vCPUs, summing to 24 min.", "r²SCAN+U+rVV10 relaxation in a fixed cell, 13 runs (spin-polarised): from 31 s (30 atoms, 42 k-points, 6 steps) to 11 min (150 atoms, 6 k-points, cell with vacuum, 8 steps) on 16 vCPUs (AMD EPYC), summing to 49 min.", "r²SCAN+U+rVV10 single point, 18 runs (spin-polarised): from 10 s (30 atoms, 50 k-points) to 2.1 min (150 atoms, 8 k-points, cell with vacuum) on 16 vCPUs (AMD EPYC), summing to 15 min.", "r²SCAN+U+rVV10 single point with band energies, 7 runs (spin-polarised): from 9 s (30 atoms, 24 k-points, bands at 1 k-point) to 4.7 min (150 atoms, 8 k-points, bands at 22 k-points, cell with vacuum) on 16 vCPUs (AMD EPYC), summing to 19 min.", "HSE06 single point with band energies (30 atoms, 24 k-points, bands at 3 k-points, spin-polarised): 62 s on 16 vCPUs (AMD EPYC).", "HSE06 single point, 5 runs (spin-polarised, cell with vacuum): from 2.8 min (60 atoms, 6 k-points) to 8.9 min (90 atoms, 6 k-points) on 16 vCPUs (AMD EPYC), summing to 28 min.", "Together these used 36 vCPU-hours.", "These runs were for 5 cuts of its faces together."]}}